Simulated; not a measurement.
{"formula": "Sc3Zn2", "space_group": "P4/mmm", "property": "magnetic ground state among collinear orders", "method": {"name": "r²SCAN", "program": "dft", "known_error": "On metals with no moment on V to Ni or in an f shell in our tests, it told rightly whether a magnet has a net moment or is an antiferromagnet in 4 of 7, gave moments to 7 of 18 that have no magnetic order, and made weak magnets' moments several times too large. Its competing phases and elements may have used any of our builds. Put on one zero, their energies agreed within 0.13 meV per atom in nine of ten, but about one magnetic run in fifty ended in another state."}, "notes": ["The moments are spins alone, and a site's is that within a sphere whose radius is about 0.4 of its atom's shortest bond.", "A label such as Sc2 counts that element's sites, in the structure's order.", "The polarisation is averaged over about 0.1 eV.", "r²SCAN can give a metal moments that are too large, or that the real one lacks, and can choose the wrong order."], "caution": "Some of these results are doubtful; see the notes after them.", "structure": {"cell": {"a": 3.329, "c": 17.935}, "sites": [["Sc", "1a", 0, 0, 0], ["Sc", "1d", 0.5, 0.5, 0.5], ["Sc", "2g", 0, 0, 0.1856], ["Sc", "2g", 0, 0, 0.3721], ["Zn", "2h", 0.5, 0.5, 0.0931], ["Zn", "2h", 0.5, 0.5, 0.2796]], "relaxed_in": "r²SCAN", "starting_structure": "a calculated one from the Alexandria database"}, "values": {"magnetic_order": "ferromagnetic", "kind_of_order_is_decided_in_this_method": false, "net_moment_μB_per_formula_unit": 1.11, "magnetisation_T": 0.13, "site_moments_μB": {"Sc2": 0.69, "Sc3": 0.03, "Sc4": 0.3}, "spin_polarisation_at_fermi_level_percent": 17, "list_of_orders": [{"order": "parallel spins", "energy_meV_per_magnetic_atom": 0}, {"order": "spins opposed in none of the Sc2–Sc2 pairs at 3.33 Å, none of the Sc4–Sc4 pairs at 3.33 Å and all at 13.35 Å", "energy_meV_per_magnetic_atom": 3.7}, {"order": "spins opposed in half of the Sc2–Sc2 pairs at 3.33 Å (0.5 μB on only 1/3 of the Sc)", "energy_meV_per_magnetic_atom": 27}]}, "ground_state": {"method": "r²SCAN", "program": "dft", "energy_above_hull_meV_per_atom": 29}, "notes_on_the_results": {"notes": ["By their coarse meshes of k-points, the list's energies can be several meV off.", "The magnetic order is undecided, since the lowest states are too close to rank with confidence. One of them has opposed spins and no net moment, and the values are for another.", "This is the lowest state found from 15 collinear starts. The list's distances and energies, per magnetic atom, are from rougher runs with fewer k-points, on the structure relaxed from parallel spins. With the full k-points, and relaxed only where that promised a gain, the best other state lies 3.6 meV per magnetic atom higher. The list leaves out further states, from +42 up. The atoms that count as magnetic here are 1/6 of the Sc."]}}